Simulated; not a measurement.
{"formula": "Zr6RuN4", "space_group": "Cmcm", "property": "relaxed structure and formation energy", "method": {"name": "r²SCAN", "program": "dft", "known_error": "On compounds other than oxides and halides in our tests, it missed measured formation enthalpies by 0.06 eV per atom and volumes by 1.6% on average. Its competing phases and elements may have used any of our builds. Put on one zero, their energies agreed within 0.13 meV per atom in nine of ten, but about one magnetic run in fifty ended in another state."}, "notes": ["A learned potential took the relaxation's first steps, and DFT finished it. No distortion of lower symmetry was looked for, except any that an order of spins or orbitals brings, so the crystal may be unstable against one.", "The hull is built from a list of measured and predicted phases of these elements, in the same method. Most of those were relaxed by a learned potential and then loosely by DFT, which in a few left the potential's cell as it was.", "In our tests the cohesive energies of 22 transition metals missed by 0.4 eV per atom on average, and a compound carries its elements' errors in proportion.", "The states at the Fermi level are averaged over about 0.1 eV.", "A label such as Zr1 counts that element's sites, in the structure's order.", "The formation energy is relative to ω-Zr (lower in r²SCAN than its usual form), hcp Ru and N₂ molecules.", "Our list of phases has no other structure of this formula, so none was compared."], "values": {"formation_energy_eV_per_atom": -1.537, "energy_above_hull_meV_per_atom": 35, "cohesive_energy_eV_per_atom": 6.95, "band_gap_eV": 0.0, "states_at_fermi_level_per_eV_per_atom": 0.39, "unenhanced_sommerfeld_coefficient_mJ_per_K2_per_mol_of_atoms": 0.93, "density_g_per_cm3": 7.47, "volume_Å3_per_atom": 14.24, "magnetic_order": "none", "dimensions_of_bonding": 3, "is_polar": false, "nearest_neighbours_Å": {"Zr–N": 2.24, "Zr–Ru": 2.6}, "neighbours": {"Zr1": "6 N (2 at 2.31 and 4 at 2.34 Å) and 12 Zr (4 at 3.13, 6 at 3.28 and 2 at 3.35 Å) [ZrN₆ octahedron]", "Zr2": "2 N at 2.35 Å (148° apart), 3 Ru (2 at 2.60 and 1 at 3.51 Å) and 10 Zr (4 at 3.20, 2 at 3.28 and 4 at 3.45 Å)", "Zr3": "5 N (1 at 2.26, 2 at 2.28 and 2 at 2.34 Å), 1 Ru at 3.18 Å and 12 Zr at 3.20 to 3.45 Å", "Zr4": "3 N (1 at 2.24 and 2 at 2.30 Å), 2 Ru at 2.71 Å and 10 Zr at 3.13 to 3.40 Å", "Ru": "9 Zr (6 at 2.60 to 2.71 and 3 at 3.18 to 3.51 Å) and 2 Ru at 3.28 Å", "N1 and N2": "6 Zr at 2.24 to 2.35 Å"}, "lowest_mixture_of_other_formulas": [{"formula": "ZrN", "space_group": "P6_3/mmc", "share_of_atoms": 0.545, "formation_energy_eV_per_atom": -1.953, "structure_is_from": "our own calculations"}, {"formula": "Zr2N", "space_group": "P4_2/mnm", "share_of_atoms": 0.273, "formation_energy_eV_per_atom": -1.38, "structure_is_from": "the Materials Project"}, {"formula": "ZrRu", "space_group": "Pm-3m", "share_of_atoms": 0.182, "formation_energy_eV_per_atom": -0.72, "structure_is_from": "the Materials Project"}], "energy_above_that_mixture_meV_per_atom": 35}, "structure": {"cell": {"a": 3.275, "b": 11.057, "c": 17.297}, "sites": [["Zr", "4a", 0, 0, 0], ["Zr", "4c", 0, 0.1539, 0.25], ["Zr", "8f", 0, 0.2753, 0.5804], ["Zr", "8f", 0, 0.4579, 0.1518], ["Ru", "4c", 0, 0.8365, 0.25], ["N", "8f", 0, 0.0945, 0.1193], ["N", "8f", 0, 0.3607, 0.0381]], "relaxed_in": "r²SCAN", "before_relaxation": {"source": "a calculated one from the Alexandria database", "space_group": "Cmcm", "cell": {"a": 3.294, "b": 11.147, "c": 17.375}, "sites": [["Zr", "4a", 0, 0, 0], ["Zr", "4c", 0, 0.1541, 0.25], ["Zr", "8f", 0, 0.2759, 0.5803], ["Zr", "8f", 0, 0.4583, 0.1511], ["Ru", "4c", 0, 0.8373, 0.25], ["N", "8f", 0, 0.0944, 0.12], ["N", "8f", 0, 0.3611, 0.0383]]}}, "notes_on_the_results": {"notes": ["Through its 2 to 6 N, each Zr shares edges with 0 to 12 Zr, and corners with 6 to 10 Zr (Zr–N–Zr 87 to 178°). That count leaves out Ru.", "The ZrN in the mixture lies 16 meV per atom below a measured form, which is in space group Fm-3m (COD 1538058).", "No lower state came from starting with parallel spins."]}, "run_times": {"relaxation_and_ground_state": ["The learned potential PET-MAD, first guess at the structure, which DFT may not use (22 atoms): 14 s on 4 vCPUs (AMD EPYC).", "r²SCAN single point, 2 runs (22 atoms): 40 s (96 k-points, light settings) and 63 s (40 k-points, spin-polarised) on 4 vCPUs (Intel Xeon).", "r²SCAN single point, 3 runs (22 atoms): from 12 s (96 k-points, spin-polarised, light settings) to 21 s (300 k-points) on 16 vCPUs, summing to 48 s.", "r²SCAN relaxation (22 atoms, 160 k-points, 5 steps): 20 s on 16 vCPUs (Intel Xeon).", "r²SCAN single point with band energies (22 atoms, 160 k-points, bands at 143 k-points): 29 s on 16 vCPUs (Intel Xeon).", "Together these used 34 vCPU-minutes."]}}